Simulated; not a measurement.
{"formula": "Co3Ni4Rh", "space_group": "C2/m", "property": "Bader charges", "method": {"name": "r²SCAN, with Bader's analysis of the density", "program": "our DFT code", "known_error": "In our tests on over 100 crystals, our DFT code's and VASP's mean charges of an element differed by 0.01 e in the median, and by about 0.3 e at most, in perchlorates, where our DFT code's match a calculation with all the electrons."}, "notes": ["Sites are numbered by element in the order of the structure's list, and are given only where an element's atoms differ by 0.05 e or more.", "A Bader charge is not an oxidation state: in a salt it's usually smaller, and in an alloy it also counts how the atoms share the space.", "Our own script averages the atoms' charges, and gives any maximum of the density on a bond between two like atoms of a non-metal or metalloid to those atoms.", "Electrons between the atoms, as in an electride, count as an atom's unless the density has a maximum there.", "The remaining notes are on the crystal's structure and ground state.", "r²SCAN puts the magnetic metals Cr, Fe and Co too low in energy beside many of their compounds, so one that has been made can seem unstable, most of all where that element is among its competing phases.", "r²SCAN can give a metal moments that are too large, or that the real one lacks, and can choose the wrong order."], "caution": "The crystal's structure or ground state is in some doubt; see the notes after the results.", "structure": {"cell": {"a": 16.921, "b": 2.519, "c": 4.313, "beta": 104.48}, "sites": [["Co", "2a", 0, 0, 0], ["Co", "4i", 0.2501, 0, 0.2492], ["Ni", "4i", 0.1285, 0, 0.4631], ["Ni", "4i", 0.3729, 0, 0.0324], ["Rh", "2d", 0, 0.5, 0.5]], "relaxed_in": "r²SCAN", "starting_structure": "a calculated one from the Alexandria database"}, "values": {"mean_charges_e": {"Co": 0.17, "Ni": -0.04, "Rh": -0.34}, "charges_of_unlike_sites_e": {"Co1": 0.26, "Co2": 0.12}, "mean_basin_volumes_Å3": {"Co": 10.6, "Ni": 10.8, "Rh": 14.0}}, "ground_state": {"method": "r²SCAN", "program": "our DFT code", "energy_above_hull_meV_per_atom": 52, "magnetic_order": "ferromagnetic"}, "notes_on_the_results": {"notes": ["The remaining notes are on the crystal's structure and ground state.", "The ground state leaves out spin–orbit coupling, which is strong on Rh, and can change or remove the moments, and with them the order and any gap."]}, "run_times": {"this_property": ["Our DFT code, r²SCAN single point with Bader charges (8 atoms, 960 k-points, spin-polarised): 65 s on 16 vCPUs (AMD EPYC)."]}}